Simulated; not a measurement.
{"formula": "Ba(OCN)I", "space_group": "Pnma", "property": "large polarons", "method": {"name": "r²SCAN, by Fröhlich's model and Feynman's solution of it, from the band masses, the Born charges and the vibrations at Γ", "program": "dft", "known_error": "In our tests on six simple semiconductors and halides, the electrons' coupling lay within 20% of the value that follows from measurements in five (listed by Devreese, arXiv:cond-mat/0004497) and was half of it in CuCl (whose measured phonon we took from memory), and holes, edges of d or f bands and compounds of Pb, Bi or Po weren't tested."}, "notes": ["Spin–orbit coupling is left out. Where an edge is made of the levels of I, other than s levels, it can change that carrier's mass severalfold, and the other values change with the mass.", "Masses are in electron masses, at the polar phonons' energy from each band edge, and α is the Fröhlich coupling. The model leaves out short-range forces, which can trap a carrier whatever its α.", "Here k is in the reciprocal vectors of the cell that is given.", "The remaining notes are on the crystal's structure and ground state.", "The gap in r²SCAN is typically 20 to 30% too narrow, by our tests.", "With spin–orbit coupling a gap in r²SCAN is usually too narrow, so it needn't be nearer the real one than the gap without."], "values": {"electron_frohlich_coupling": 4.07, "electron_polaron_binding_meV": 94, "electron_polaron_mass_m_e": 2.2, "hole_frohlich_coupling": 8.03, "hole_polaron_binding_meV": null, "hole_polaron_mass_m_e": null, "mean_longitudinal_polar_phonon_meV": 22}, "structure": {"cell": {"a": 8.58, "b": 4.652, "c": 11.952}, "sites": [["Ba", "4c", 0.2375, 0.25, 0.1517], ["C", "4c", 0.1174, 0.25, 0.4489], ["O", "4c", 0.069, 0.25, 0.3538], ["N", "4c", 0.1627, 0.25, 0.5427], ["I", "4c", 0.0904, 0.25, 0.8567]], "relaxed_in": "r²SCAN", "starting_structure": "a calculated one from the Open Quantum Materials Database"}, "ground_state": {"method": "r²SCAN", "program": "dft", "energy_above_hull_meV_per_atom": 45, "magnetic_order": "none"}, "notes_on_the_results": {"notes": ["ε∞ is 3.28 and ε₀ is 7.49, and 1/ε∞ − 1/ε₀, as a mean over directions, is 0.172. The longitudinal polar modes that screen most lie between 12 and 30 meV.", "Electrons, at Γ: the conductivity mass is 0.78, and α uses ⟨√m⟩² = 0.82. Summed over the polar modes, α is 4.07, and with a mean phonon of 22 meV the length √(ħ/2mω) is 14.5 Å. The polaron is bound by 94.5 meV, and its mass is 2.2.", "Holes, at a point near k = (0, 0, 0.35): the conductivity mass is 2.2, and α uses ⟨√m⟩² = 3.3, over 2 bands. Summed over the polar modes, α is 8.03, and with a mean phonon of 22 meV the length √(ħ/2mω) is 7.3 Å. The polaron is bound by 215 meV, and its mass is 150. With the band's anisotropy, the coupling adds to the polaron's mass, to first order, as α = 11.81 would in a round band. The bands' mixing, which is left out, would make the polaron heavier. By direction and band, the masses run from about 0.90 to 18 or more, so one mass stands for them only roughly. The polaron's binding and mass count as no value, since so strongly coupled a carrier may well trap itself and hop, which a large polaron's model doesn't describe. At Γ the valence bands are within 0.02 eV of this edge, which a parabola with that conductivity mass wouldn't be, so the holes' values are rough.", "Each band within 0.12 eV of an edge is calculated out to 0.4 Å⁻¹ from it, and interpolated smoothly between the calculated directions. The conductivity mass is from the carriers' mean squared speed in those bands, by Boltzmann's weights. Their kT is set to two fifths of the phonons' energy, so that a parabolic band's current would be carried at that energy.", "For the coupling and the range of masses, a band is taken as a parabola in each direction, which understates α and the polaron's mass where it flattens further out. Where it doesn't reach the phonons' energy, the parabola is fitted where it comes nearest to that, and is rough. In the coupling, a split-off band counts by its Boltzmann factor at 300 K, or is left out if it's over 0.04 eV away and flat in some direction. A polaron's mass is the conductivity mass times the factor that Feynman's whole solution gives for the ellipsoid that best fits its band."]}, "run_times": {"this_property": ["r²SCAN DFPT Γ-point phonons, permittivity and Born charges with their ground state (20 atoms, 24 k-points, further k-points of its own for the field's response): 1.7 min on 16 vCPUs (Intel Xeon).", "r²SCAN single point with band energies, 2 runs (20 atoms, 24 k-points): 14 s (bands at 106 k-points) and 23 s (bands at 56 k-points) on 16 vCPUs.", "r²SCAN single point with band energies (20 atoms, 24 k-points, bands at 1 k-point): 10 s on 4 vCPUs (AMD EPYC).", "Together these used 38 vCPU-minutes."]}}